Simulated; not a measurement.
{"formula": "K4CdNp3O12", "space_group": "Im-3m", "property": "relaxed structure and formation energy", "method": {"name": "r²SCAN+U (U = 1 eV on Np)", "program": "dft", "known_error": "On 18 oxides and halides of Np and Pu in our tests, each left out of the fit of its elements' energies, it missed measured formation enthalpies by 0.04 eV per atom on average, but, partly against estimated enthalpies, it put some halides 0.05 to 0.27 too low."}, "notes": ["A learned potential took the relaxation's first steps, and DFT finished it. No distortion of lower symmetry was looked for, except any that an order of spins or orbitals brings, so the crystal may be unstable against one.", "The values with spin–orbit coupling rest on a further run, with no atom moved and the spins started along c. All the others leave it out.", "The hull is built from a list of measured and predicted phases of these elements, in the same method. Most of those were relaxed by a learned potential and then loosely by DFT, which in a few left the potential's cell as it was.", "The energies of the metals with a U, and of O₂, F₂ and Cl₂, each have a shift that is fitted to measured formation enthalpies.", "A label such as O1 counts that element's sites, in the structure's order.", "The formation energy is relative to bcc K, hcp Cd, Np's fitted energy and O₂'s fitted energy.", "Our list of phases has no other structure of this formula, so none was compared.", "The moments on neptunium are the spins alone, without the orbital moment, which opposes the spin and is usually as large or larger. The real moments on neptunium, and their order, may be quite different, or they may vanish.", "Neptunium has no stable isotope, so this crystal is radioactive.", "The formation energy isn't corrected for spin–orbit coupling.", "In our tests on NpO₂ and PuO₂, the gap in r²SCAN+U was 0.9 to 1.4 eV too narrow (against the measured gaps in McCleskey et al., J. Appl. Phys. 113, 013515, 2013).", "With spin–orbit coupling a gap in r²SCAN+U is usually too narrow, so it needn't be nearer the real one than the gap without.", "r²SCAN+U can choose the wrong magnetic order, or give one to a crystal that really has none."], "caution": "Some of these results are doubtful; see the notes after them.", "structure": {"cell": {"a": 8.503}, "sites": [["K", "8c", 0.25, 0.25, 0.25], ["Cd", "2a", 0, 0, 0], ["Np", "6b", 0, 0.5, 0.5], ["O", "12d", 0.25, 0, 0.5], ["O", "12e", 0.2723, 0, 0]], "relaxed_in": "r²SCAN+U (U = 1 eV on Np)", "before_relaxation": {"source": "a calculated one from the Alexandria database", "space_group": "Im-3m", "cell": {"a": 8.593}, "sites": [["K", "8c", 0.25, 0.25, 0.25], ["Cd", "2a", 0, 0, 0], ["Np", "6b", 0, 0.5, 0.5], ["O", "12d", 0.25, 0, 0.5], ["O", "12e", 0.2729, 0, 0]]}}, "values": {"formation_energy_eV_per_atom": -2.632, "energy_above_hull_meV_per_atom": 0, "band_gap_eV": 2.23, "density_g_per_cm3": 6.33, "volume_Å3_per_atom": 15.37, "magnetic_order": "antiferromagnetic", "kind_of_order_is_decided_in_this_method": true, "net_moment_μB_per_formula_unit": 0.0, "band_gap_with_spin_orbit_eV": 1.6, "dimensions_of_bonding": 3, "is_polar": false, "nearest_neighbours_Å": {"Np–O": 1.94, "Cd–O": 2.32, "K–O": 3.01}, "neighbours": {"K": "12 O at 3.01 Å [KO₁₂ cuboctahedron]", "Cd": "6 O at 2.32 Å [CdO₆ octahedron]", "Np": "6 O (2 at 1.94 and 4 at 2.13 Å) [NpO₆ octahedron]", "O1": "2 Np at 2.13 Å (180° apart) and 4 K at 3.01 Å", "O2": "1 Np at 1.94 Å, 1 Cd at 2.32 Å and 4 K at 3.01 Å"}, "shortest_distances_of_other_pairs_Å": {"K–Cd": 3.68, "K–Np": 3.68}, "lowest_mixture_of_other_formulas": [{"formula": "K2Np2O7", "space_group": "Imma", "share_of_atoms": 0.55, "formation_energy_eV_per_atom": -2.816, "structure_is_from": "Alexandria"}, {"formula": "K2NpO4", "space_group": "I4/mmm", "share_of_atoms": 0.35, "formation_energy_eV_per_atom": -2.67, "structure_is_from": "the Materials Project"}, {"formula": "CdO", "space_group": "Fm-3m", "share_of_atoms": 0.1, "formation_energy_eV_per_atom": -1.331, "structure_is_from": "the Materials Project"}], "energy_above_that_mixture_meV_per_atom": -16}, "notes_on_the_results": {"notes": ["Through its 6 O, Cd shares corners with 6 Np. Through its 6 O, Np shares corners with 2 Cd and 4 Np (Np–O–Np 180°). That count leaves out K.", "The relaxed crystal is itself among the listed phases, one from Alexandria.", "Occupations of the f shells' natural orbitals, out of 1 for each spin, with U = 1 eV on Np: Np, majority 1.00, 0.47, 0.30 × 2, 0.16 × 2, 0.10 and minority 0.37, 0.22 × 2, 0.14 × 2, 0.10, 0.00. These 5f orbitals are found without spin–orbit coupling, which would mix them, so the real states are combinations of them.", "The electrons with a U may settle in several states, and this is the lowest that a search found in this cell.", "Whether the band gap is direct is left open, since the calculated cell, of 40 atoms, is nearly 8 copies of a smaller one, whose bands it folds together.", "Its band edges weren't searched for again with spin–orbit coupling, so its gap with that may be too wide."]}, "run_times": {"relaxation_and_ground_state": ["The learned potential PET-OMat, first guess at the structure, which DFT may not use (20 atoms): 11 s on 4 vCPUs (AMD EPYC).", "r²SCAN+U single point, 12 runs: from 7 s (20 atoms, 3×3×3 k-mesh, light settings) to 49 s (40 atoms, 3×3×3 k-mesh, spin-polarised, light settings) on 4 vCPUs (AMD EPYC), summing to 5.8 min.", "r²SCAN+U single point, 2 runs (spin-polarised): 11 s (20 atoms, 3×3×3 k-mesh) and 30 s (40 atoms, 54 k-points) on 16 vCPUs (AMD EPYC).", "r²SCAN+U search for the lowest filling of the orbitals, 2 runs (spin-polarised, light settings): 14 s (40 atoms, 4 k-points) and 78 s (20 atoms, 2×2×2 k-mesh) on 4 vCPUs (AMD EPYC).", "r²SCAN+U relaxation (20 atoms, 3×3×3 k-mesh, spin-polarised, 4 steps): 36 s on 4 vCPUs (AMD EPYC).", "r²SCAN+U single point with band energies, 3 runs (40 atoms, spin-polarised): from 41 s (54 k-points, bands at 26 k-points) to 71 s (3×3×3 k-mesh, bands at 10 k-points) on 16 vCPUs (AMD EPYC), summing to 2.6 min.", "r²SCAN+U+SOC single point with band energies (40 atoms, 3×3×3 k-mesh, bands at 10 k-points): 6.4 min on 16 vCPUs (AMD EPYC).", "Together these used 3.1 vCPU-hours."]}}